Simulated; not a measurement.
{"material": "ErSb on α-Ga₂O₃(0001)", "family": "contacts to zinc oxide and gallium oxide", "design": {"semiconductor": "alpha-Ga2O3", "face": "(0001)", "contact": "ErSb"}, "name": "ErSb on α-Ga₂O₃(0001)", "semiconductor": "alpha-Ga2O3", "semiconductor_face": "(0001)", "contact": "ErSb", "contact_structure": "rock salt", "contact_space_group": "Fm-3m", "spin": "none, so any magnetic order is left out", "terminating_element": null, "segregated_element": null, "method": "Periodic cells of alternating semiconductor and contact, each with two interfaces and its own orientation of the contact, which takes the strain. The learned potential PET-MAD chose each cell's endings and arrangement. Our DFT code then relaxed all but the semiconductor's middle in r²SCAN (PAW, 480 eV). A barrier joins r²SCAN's Fermi level to the bulk's HSE06 band edges through the electrostatic potential in that middle, with spin–orbit coupling in the valence edge. It and the interface energy are means of the cell's two interfaces. The interface energy is against the bulk semiconductor and the strained contact, whose strain energy is the learned potential's, at the chemical potentials given, which are in the middle of any range that is left free, and against the pure element for any added atoms. That with no reservoir has each cell at the potentials that favour it least, of those that the two crystals allow. A relaxation has settled once its forces are under 0.12 eV/Å and the next step promises under 0.03 eV, or once they are under 0.35 eV/Å and two steps have gained under 0.03 eV.", "check_against_measurements": {"summary": "This method failed its comparison with measurements on such contacts. Against published electron barriers of 28 contacts on ZnO and β-Ga₂O₃, it was 0.57 eV off (root mean square), and 0.28 eV too low on average. The difference between two contacts was 0.75 eV off, which is worse than the 0.25 eV of predicting none, as it makes barriers vary with the metal far more than measured ones do. Compounds and interface energies are unchecked. That comparison came before the search was made to favour stoichiometric faces, and a rerun of most of its cases was still worse than predicting none. The calculated gaps of ZnO and β-Ga₂O₃ are only 2.50 and 4.19 eV, against a measured 3.35 (as quoted in Allen's thesis, University of Canterbury, 2008) and 4.88 (as quoted by Mock et al., Physical Review B 96, 245205, 2017), so hole barriers are probably too low. So these values are this method's, and aren't known to be a real contact's.", "properties": {}}, "known_limit": "Where our DFT code holds a lanthanide's 4f shell in the core, it uses pslibrary's PAW files with an added f projector. That projector was set by agreement with VASP, so a repeat in VASP isn't wholly independent.", "notes": ["the 4f electrons of Er are held in the core, as for a trivalent atom", "every interface is clean and at 0 K; the search lets the outer 3 to 4 Å of each crystal mix, which for a reactive metal can take up most or all of the contact, as that may be only 11 Å thick", "the search is short and can miss the lowest arrangement, and the barriers have no image lowering or band bending", "the k-mesh is shifted to leave out the zone's centre, so states at a band's very edge aren't sampled; a negative barrier means that the Fermi level lies in the band, and its size is rough", "VASP supplied the band edges' small steps from the k-mesh to the true extrema, and the spin–orbit shift", "the learned potential was given Y in place of Er", "in choosing the cells, any more or less O than a stoichiometric face has was priced at whichever end of the semiconductor's range of chemical potentials favours it least"], "caution": "Some of these results are doubtful; see the notes after them.", "electron_barrier_eV": -0.12, "hole_barrier_eV": 4.75, "hse06_band_gap_eV": 4.62, "interface_energy_J_per_m2": -3.39, "interface_energy_with_no_reservoir_J_per_m2": -0.3, "values_are": "means over the cells", "cells_without_a_result": 0, "barrier_standard_error_eV": 1.24, "barrier_standard_error_is": "from the difference between a cell's two interfaces", "chemical_potentials_against_the_elements_eV": {"Ga": -2.59, "O": -1.72, "Er": -1.34, "Sb": -1.34}, "cells": [{"contact_face": "(111)", "contact_strains_percent": [-0.5, -0.5], "area_angstrom2": 64.5, "formula": "Er23Ga48O81Sb16", "electron_barrier_eV": -0.12, "hole_barrier_eV": 4.75, "interface_energy_J_per_m2": -3.39, "rough_electron_barriers_at_the_semiconductors_upper_and_lower_faces_from_the_field_in_its_middle_eV": [-1.37, 1.12], "depth_of_the_deepest_atom_whose_bonding_differs_from_the_bulks_angstrom": 5.1, "k_mesh": [4, 4, 1], "largest_force_eV_per_angstrom": 0.061, "relaxation_settled": true, "thickest_mixed_layer_angstrom": 2.1, "contact_atoms": 39, "contact_atoms_over_3.6_angstrom_from_the_semiconductors": 24, "structure_from_the_learned_potential": {"lattice_angstrom": [[0.0, 8.633, 0.0], [-7.476, -4.317, 0.0], [0.92, 3.106, 36.758]], "species": ["Sb", "Sb", "Sb", "Sb", "Er", "Er", "Er", "Er", "Er", "O", "O", "O", "O", "O", "O", "O", "O", "O", "Ga", "Ga", "Ga", "Ga", "Ga", "Ga", "O", "O", "O", "O", "O", "O", "O", "O", "O", "Ga", "Ga", "Ga", "Ga", "Ga", "Ga", "O", "O", "O", "O", "O", "O", "O", "O", "O", "Ga", "Ga", "Ga", "Ga", "Ga", "Ga", "O", "O", "O", "O", "O", "O", "O", "O", "O", "Ga", "Ga", "Ga", "Ga", "Ga", "Ga", "O", "O", "O", "O", "O", "O", "O", "O", "O", "Ga", "Ga", "Ga", "Ga", "Ga", "Ga", "O", "O", "O", "O", "O", "O", "O", "O", "O", "Ga", "Ga", "Ga", "Ga", "Ga", "Ga", "O", "O", "O", "O", "O", "O", "O", "O", "O", "Ga", "Ga", "Ga", "Ga", "Ga", "Ga", "O", "O", "O", "O", "O", "O", "O", "O", "O", "Ga", "Ga", "Ga", "Ga", "Er", "Ga", "Er", "O", "O", "O", "O", "O", "Ga", "O", "O", "O", "O", "Er", "Er", "Er", "Er", "Sb", "Sb", "Sb", "Sb", "Er", "Er", "Er", "Er", "Sb", "Sb", "Sb", "Sb", "Er", "Er", "Er", "Er", "Sb", "Sb", "Sb", "Sb", "Er", "Er", "Er", "Er"], "cartesian_positions_angstrom": [[-4.986, -2.877, -12.426], [-4.972, 1.376, -12.455], [-1.2, -0.683, -12.453], [-1.296, 3.611, -12.461], [-2.49, 1.438, -10.657], [-7.478, 1.434, -10.614], [-6.943, -1.951, -10.073], [-4.807, 3.593, -10.073], [-3.202, -1.644, -10.072], [-5.915, 1.656, -9.084], [-0.592, 4.293, -9.08], [-0.967, 6.998, -9.083], [-6.142, 4.769, -9.048], [-3.549, 5.244, -9.05], [-5.258, -1.382, -9.046], [-3.32, 0.227, -9.043], [-1.027, 1.329, -9.042], [-3.127, 2.761, -9.042], [-0.191, 8.502, -8.136], [-5.002, 0.232, -8.134], [-2.283, 4.216, -8.134], [-7.476, 1.439, -7.63], [-2.491, 1.439, -7.606], [-4.985, 5.756, -7.533], [-6.473, 0.029, -6.793], [-6.756, 3.012, -6.794], [-1.722, 5.592, -6.793], [-1.552, -0.002, -6.746], [-1.714, 2.972, -6.744], [-4.208, 1.346, -6.745], [-4.182, -1.332, -6.717], [-4.046, 4.288, -6.718], [-6.723, -2.956, -6.716], [0.028, 2.902, -5.887], [-2.484, -1.475, -5.887], [-5.019, 2.889, -5.888], [-4.952, -0.014, -5.304], [-7.48, -4.281, -5.305], [-2.521, 4.295, -5.304], [-3.234, -0.128, -4.486], [-0.764, 1.579, -4.486], [-3.477, 2.865, -4.487], [-5.757, 4.187, -4.488], [-3.239, 5.87, -4.487], [-5.955, -1.424, -4.488], [-0.757, 4.194, -4.52], [-5.746, 1.564, -4.52], [-0.972, 7.192, -4.522], [-2.492, 1.439, -3.657], [-4.984, -2.878, -3.657], [0.0, 5.755, -3.657], [0.0, 2.878, -3.064], [-2.492, -1.439, -3.064], [-4.984, 2.878, -3.064], [-6.72, 0.128, -2.24], [-1.736, 2.75, -2.24], [-6.498, -2.878, -2.24], [-1.736, 0.128, -2.24], [-4.228, -1.567, -2.24], [-1.513, 5.755, -2.24], [-4.228, 4.445, -2.24], [-6.72, 2.75, -2.24], [-4.005, 1.439, -2.24], [-4.984, 0.0, -1.417], [-7.476, -4.316, -1.417], [-2.492, 4.316, -1.417], [-2.492, 1.439, -0.823], [-4.984, 5.755, -0.823], [-7.476, 1.439, -0.823], [-0.757, 1.311, 0.0], [-5.741, -1.311, 0.0], [-0.979, 4.316, 0.0], [-3.249, 5.627, 0.0], [-0.757, 7.322, 0.0], [-3.471, 0.0, 0.0], [-5.741, 1.311, 0.0], [-3.249, 3.006, 0.0], [-5.963, 4.316, 0.0], [0.0, 2.878, 0.823], [-2.492, -1.439, 0.823], [-4.984, 2.878, 0.823], [-4.984, 0.0, 1.417], [-7.476, -4.316, 1.417], [-2.492, 4.316, 1.417], [-4.228, 1.567, 2.24], [-6.72, -0.128, 2.24], [-4.005, -1.439, 2.24], [-6.72, -2.75, 2.24], [-1.736, -0.128, 2.24], [-6.498, 2.878, 2.24], [-1.736, 5.884, 2.24], [-4.228, 4.188, 2.24], [-1.513, 2.878, 2.24], [-2.492, 1.439, 3.064], [-4.984, -2.878, 3.064], [0.0, 5.755, 3.064], [0.0, 2.878, 3.657], [-2.492, -1.439, 3.657], [-4.984, 2.878, 3.657], [-5.774, -1.53, 4.622], [-3.233, 0.121, 4.547], [-5.9, 1.413, 4.579], [-0.749, 7.045, 4.553], [-5.734, 4.467, 4.554], [-0.925, 1.435, 4.458], [-3.285, 2.729, 4.486], [-0.751, 4.485, 4.553], [-3.436, 5.774, 4.533], [-4.923, 0.001, 5.472], [-7.449, -4.348, 5.312], [-2.514, 4.259, 5.273], [-2.458, 1.454, 5.829], [-4.97, -2.802, 5.881], [0.049, 5.752, 5.89], [-1.747, 3.043, 6.571], [-1.278, 0.286, 6.654], [-3.924, 4.43, 6.673], [-6.592, 2.936, 6.785], [-4.173, -1.322, 6.846], [-4.064, 1.285, 6.915], [-6.567, 0.067, 6.994], [-6.441, -2.976, 7.174], [-1.368, 5.933, 7.328], [-4.831, 2.917, 7.339], [-0.128, 2.838, 7.39], [-1.286, 7.713, 7.936], [-4.407, -0.29, 8.412], [-3.281, 5.576, 8.571], [-6.27, 4.94, 8.985], [-7.307, 1.102, 9.092], [-4.745, 3.801, 9.086], [-2.688, -0.617, 9.148], [-0.038, 7.697, 9.322], [-5.03, -2.006, 9.44], [-5.137, 1.033, 9.459], [-0.76, 2.669, 9.704], [-1.846, 5.33, 10.086], [-7.204, -3.093, 10.503], [-2.277, 2.228, 10.673], [-7.216, -0.399, 10.762], [-4.382, 2.381, 10.984], [-1.488, -0.025, 11.084], [-5.683, -1.728, 11.587], [-1.485, 4.484, 12.025], [-3.99, 0.245, 13.207], [-4.224, 4.557, 13.266], [-0.13, 6.802, 13.256], [-0.369, 2.278, 13.707], [-2.77, 6.712, 15.071], [-6.541, 4.513, 15.3], [-2.893, 2.403, 15.229], [-6.519, 0.246, 15.184], [-1.61, 0.204, 17.016], [-5.247, -1.915, 16.997], [-1.575, 4.578, 16.996], [-5.32, 2.362, 17.075], [-4.056, 4.559, 18.841], [-0.34, 6.706, 18.857], [-4.057, 0.212, 18.85], [-0.317, 2.38, 18.8], [-2.817, 6.72, 20.67], [-6.557, 4.554, 20.661], [-2.823, 2.38, 20.637], [-6.546, 0.203, 20.642], [-5.321, 2.354, 22.496], [-1.569, 4.537, 22.394], [-5.277, -1.934, 22.516], [-1.584, 0.257, 22.513]]}, "structure_relaxed_in_r2scan": {"lattice_angstrom": [[0.0, 8.633, 0.0], [-7.476, -4.317, 0.0], [0.918, 3.089, 36.397]], "species": ["Sb", "Sb", "Sb", "Sb", "Er", "Er", "Er", "Er", "Er", "O", "O", "O", "O", "O", "O", "O", "O", "O", "Ga", "Ga", "Ga", "Ga", "Ga", "Ga", "O", "O", "O", "O", "O", "O", "O", "O", "O", "Ga", "Ga", "Ga", "Ga", "Ga", "Ga", "O", "O", "O", "O", "O", "O", "O", "O", "O", "Ga", "Ga", "Ga", "Ga", "Ga", "Ga", "O", "O", "O", "O", "O", "O", "O", "O", "O", "Ga", "Ga", "Ga", "Ga", "Ga", "Ga", "O", "O", "O", "O", "O", "O", "O", "O", "O", "Ga", "Ga", "Ga", "Ga", "Ga", "Ga", "O", "O", "O", "O", "O", "O", "O", "O", "O", "Ga", "Ga", "Ga", "Ga", "Ga", "Ga", "O", "O", "O", "O", "O", "O", "O", "O", "O", "Ga", "Ga", "Ga", "Ga", "Ga", "Ga", "O", "O", "O", "O", "O", "O", "O", "O", "O", "Ga", "Ga", "Ga", "Ga", "Er", "Ga", "Er", "O", "O", "O", "O", "O", "Ga", "O", "O", "O", "O", "Er", "Er", "Er", "Er", "Sb", "Sb", "Sb", "Sb", "Er", "Er", "Er", "Er", "Sb", "Sb", "Sb", "Sb", "Er", "Er", "Er", "Er", "Sb", "Sb", "Sb", "Sb", "Er", "Er", "Er", "Er"], "cartesian_positions_angstrom": [[-4.988, -2.88, -12.333], [-4.961, 1.406, -12.349], [-1.237, -0.689, -12.346], [-1.283, 3.586, -12.358], [-2.492, 1.437, -10.618], [-7.476, 1.437, -10.602], [-6.935, -1.969, -10.046], [-4.795, 3.609, -10.044], [-3.223, -1.643, -10.045], [-5.932, 1.668, -9.036], [-0.574, 4.302, -9.04], [-0.968, 6.978, -9.035], [-6.128, 4.761, -8.998], [-3.55, 5.258, -9.0], [-5.273, -1.39, -8.996], [-3.306, 0.21, -9.002], [-1.02, 1.347, -9.004], [-3.148, 2.756, -9.003], [-0.203, 8.488, -8.144], [-5.008, 0.248, -8.144], [-2.264, 4.212, -8.145], [-7.476, 1.44, -7.652], [-2.492, 1.438, -7.607], [-4.985, 5.755, -7.536], [-6.469, 0.04, -6.755], [-6.768, 3.012, -6.754], [-1.716, 5.582, -6.755], [-1.548, 0.003, -6.72], [-1.72, 2.974, -6.72], [-4.208, 1.339, -6.72], [-4.18, -1.347, -6.668], [-4.06, 4.294, -6.67], [-6.713, -2.948, -6.669], [0.027, 2.916, -5.891], [-2.472, -1.481, -5.891], [-5.03, 2.882, -5.891], [-4.948, -0.02, -5.318], [-7.477, -4.275, -5.318], [-2.528, 4.296, -5.318], [-3.238, -0.129, -4.46], [-0.762, 1.577, -4.46], [-3.476, 2.869, -4.461], [-5.765, 4.183, -4.454], [-3.233, 5.866, -4.454], [-5.956, -1.416, -4.454], [-0.762, 4.191, -4.494], [-5.74, 1.561, -4.494], [-0.974, 7.198, -4.494], [-2.492, 1.439, -3.657], [-4.984, -2.878, -3.657], [0.0, 5.755, -3.657], [0.0, 2.878, -3.064], [-2.492, -1.439, -3.064], [-4.984, 2.878, -3.064], [-6.72, 0.128, -2.24], [-1.736, 2.75, -2.24], [-6.498, -2.878, -2.24], [-1.736, 0.128, -2.24], [-4.228, -1.567, -2.24], [-1.513, 5.755, -2.24], [-4.228, 4.445, -2.24], [-6.72, 2.75, -2.24], [-4.005, 1.439, -2.24], [-4.984, 0.0, -1.417], [-7.476, -4.316, -1.417], [-2.492, 4.316, -1.417], [-2.492, 1.439, -0.823], [-4.984, 5.755, -0.823], [-7.476, 1.439, -0.823], [-0.757, 1.311, 0.0], [-5.741, -1.311, 0.0], [-0.979, 4.316, 0.0], [-3.249, 5.627, 0.0], [-0.757, 7.322, 0.0], [-3.471, 0.0, 0.0], [-5.741, 1.311, 0.0], [-3.249, 3.006, 0.0], [-5.963, 4.316, 0.0], [0.0, 2.878, 0.823], [-2.492, -1.439, 0.823], [-4.984, 2.878, 0.823], [-4.984, 0.0, 1.417], [-7.476, -4.316, 1.417], [-2.492, 4.316, 1.417], [-4.228, 1.567, 2.24], [-6.72, -0.128, 2.24], [-4.005, -1.439, 2.24], [-6.72, -2.75, 2.24], [-1.736, -0.128, 2.24], [-6.498, 2.878, 2.24], [-1.736, 5.884, 2.24], [-4.228, 4.188, 2.24], [-1.513, 2.878, 2.24], [-2.492, 1.439, 3.064], [-4.984, -2.878, 3.064], [0.0, 5.755, 3.064], [0.0, 2.878, 3.657], [-2.492, -1.439, 3.657], [-4.984, 2.878, 3.657], [-5.773, -1.519, 4.624], [-3.242, 0.122, 4.521], [-5.918, 1.41, 4.552], [-0.752, 7.052, 4.538], [-5.731, 4.478, 4.531], [-0.921, 1.425, 4.443], [-3.273, 2.74, 4.45], [-0.761, 4.488, 4.533], [-3.443, 5.779, 4.518], [-4.925, 0.021, 5.501], [-7.436, -4.354, 5.344], [-2.522, 4.261, 5.281], [-2.46, 1.446, 5.821], [-4.966, -2.786, 5.896], [0.025, 5.759, 5.896], [-1.748, 3.033, 6.546], [-1.301, 0.27, 6.656], [-3.92, 4.441, 6.68], [-6.583, 2.942, 6.742], [-4.192, -1.302, 6.866], [-4.072, 1.308, 6.852], [-6.606, 0.091, 7.007], [-6.452, -2.981, 7.169], [-1.384, 5.946, 7.343], [-4.834, 2.909, 7.359], [-0.137, 2.843, 7.398], [-1.334, 7.723, 7.965], [-4.426, -0.356, 8.506], [-3.286, 5.55, 8.582], [-6.271, 4.911, 8.992], [-7.307, 1.145, 9.093], [-4.734, 3.8, 9.079], [-2.697, -0.682, 9.208], [-0.045, 7.684, 9.307], [-5.02, -2.022, 9.442], [-5.146, 1.079, 9.392], [-0.77, 2.71, 9.698], [-1.831, 5.121, 9.977], [-7.203, -3.072, 10.463], [-2.3, 2.17, 10.594], [-7.184, -0.382, 10.718], [-4.357, 2.359, 10.982], [-1.457, 0.056, 11.149], [-5.698, -1.738, 11.583], [-1.456, 4.49, 11.994], [-3.993, 0.229, 13.15], [-4.189, 4.576, 13.174], [-0.133, 6.786, 13.179], [-0.387, 2.25, 13.6], [-2.781, 6.714, 15.01], [-6.526, 4.499, 15.194], [-2.895, 2.384, 15.141], [-6.531, 0.226, 15.121], [-1.594, 0.204, 16.88], [-5.258, -1.931, 16.872], [-1.578, 4.558, 16.866], [-5.321, 2.353, 16.937], [-4.061, 4.544, 18.686], [-0.348, 6.7, 18.693], [-4.051, 0.201, 18.685], [-0.315, 2.37, 18.666], [-2.828, 6.704, 20.483], [-6.559, 4.535, 20.476], [-2.824, 2.36, 20.453], [-6.541, 0.205, 20.456], [-5.309, 2.352, 22.272], [-1.569, 4.528, 22.136], [-5.303, -1.938, 22.274], [-1.587, 0.224, 22.277]]}}], "notes_on_the_results": {"notes": ["in cell 1 one or more of the contact's atoms have at least four O neighbours, as in their oxide, which the mixed layer's thickness can miss; the barrier is that of this reacted interface", "in cell 1 the two interfaces together hold much more O than the semiconductor's formula gives, as the search could add and remove atoms; a real contact with less O to draw on could have another barrier", "at electron barriers under 0.27 eV the Fermi level is inside r²SCAN's own conduction band, whose electrons may hold the barrier up", "in its cell the two crystals have mixed, so the interface isn't abrupt: the barrier there is that of the mixed layer found, and not of the contact's own crystal and face, and the interface energy includes the heat of that reaction, as far as this thin cell and short search let it go", "the search could add or remove atoms at the chemical potentials given, as if from a reservoir, and the interface energy includes what that gained; had the two crystals been their only source, with pure elements left over, the same cells would give −0.30 J/m², or less if those elements reacted in turn"]}, "run_times": ["structure search with the learned potential PET-MAD (168 atoms): 585 s on 16 vCPUs (AMD EPYC).", "r²SCAN relaxation in our DFT code (168 atoms): 190 s on 16 vCPUs (Intel Xeon).", "r²SCAN single point in our DFT code (168 atoms): 1,502 s on 16 vCPUs (Intel Xeon)."]}